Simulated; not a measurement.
{"formula": "Na2AgPaBr8", "space_group": "P2/m", "property": "relaxed structure and formation energy", "method": {"name": "r²SCAN+rVV10", "program": "dft", "known_error": "On compounds of Pa to Cm in our tests, with or without rVV10, it missed over 50 measured formation enthalpies by 0.07 to 0.08 eV per atom and 147 volumes by 2.2% on average. Its competing phases and elements may have used any of our builds. Put on one zero, their energies agreed within 0.13 meV per atom in nine of ten, but about one magnetic run in fifty ended in another state."}, "notes": ["The values with spin–orbit coupling rest on a further run, with no atom moved. All the others leave it out. With Pa to Cm we haven't tested the coupling's effect on the formation energy against measurement, and it can differ much between functionals and between programs.", "The hull is built from a list of measured and predicted phases of these elements, in the same method. Most of those were relaxed by a learned potential and then loosely by DFT, which in a few left the potential's cell as it was.", "In our tests the cohesive energies of 22 transition metals missed by 0.4 eV per atom on average, and a compound carries its elements' errors in proportion.", "In our tests the cohesive energies of Th to Cm missed by up to 1 eV per atom.", "A label such as Br1 counts that element's sites, in the structure's order.", "Our list of phases has no other structure of this formula, so none was compared.", "Few compounds of Pa have been made, so a missing competing phase is likelier than usual.", "Protactinium has no stable isotope, so this crystal is radioactive.", "Where empty 5f levels set the gap, that in r²SCAN+rVV10 can be far narrower than a hybrid functional's, and we haven't tested it against measurement.", "With spin–orbit coupling a gap in r²SCAN+rVV10 is usually too narrow, so it needn't be nearer the real one than the gap without."], "structure": {"cell": {"a": 6.398, "b": 8.836, "c": 6.783, "beta": 94.01}, "sites": [["Na", "2i", 0, 0.225, 0], ["Ag", "1g", 0.5, 0, 0.5], ["Pa", "1h", 0.5, 0.5, 0.5], ["Br", "2m", 0.2509, 0, 0.1884], ["Br", "2n", 0.2438, 0.5, 0.1609], ["Br", "4o", 0.2635, 0.282, 0.6532]], "relaxed_in": "r²SCAN+rVV10", "before_relaxation": {"source": "a calculated one from the Alexandria database", "space_group": "P2/m", "cell": {"a": 6.719, "b": 9.338, "c": 6.938, "beta": 96.94}, "sites": [["Na", "2i", 0, 0.2228, 0], ["Ag", "1g", 0.5, 0, 0.5], ["Pa", "1h", 0.5, 0.5, 0.5], ["Br", "2m", 0.2341, 0, 0.2025], ["Br", "2n", 0.2271, 0.5, 0.1715], ["Br", "4o", 0.2868, 0.2936, 0.6585]]}}, "values": {"formation_energy_eV_per_atom": -1.412, "energy_above_hull_meV_per_atom": 56, "cohesive_energy_eV_per_atom": 3.42, "band_gap_eV": 0.83, "gap_is_direct": true, "least_direct_gap_eV": 0.83, "density_g_per_cm3": 4.45, "volume_Å3_per_atom": 31.88, "magnetic_order": "none", "formation_energy_with_spin_orbit_eV_per_atom": -1.416, "band_gap_with_spin_orbit_eV": 0.67, "least_direct_gap_with_spin_orbit_eV": 0.71, "dimensions_of_bonding": 3, "is_polar": false, "nearest_neighbours_Å": {"Ag–Br": 2.56, "Pa–Br": 2.7, "Na–Br": 2.81}, "neighbours": {"Na": "6 Br (2 at 2.81, 2 at 3.03 and 2 at 3.05 Å) [NaBr₆ octahedron, angles 74 to 98°]", "Ag": "6 Br (2 at 2.56 and 4 at 3.13 Å, the nearest two 180° apart) [AgBr₆ octahedron, uneven bonds, angles 74 to 106°]", "Pa": "6 Br (4 at 2.70 and 2 at 2.73 Å) [PaBr₆ octahedron]", "Br1": "1 Ag at 2.56 Å and 2 Na at 2.81 Å", "Br2": "1 Pa at 2.73 Å and 2 Na at 3.05 Å", "Br3": "1 Pa at 2.70 Å, 1 Na at 3.03 Å and 1 Ag at 3.13 Å"}, "shortest_distances_of_other_pairs_Å": {"Na–Na": 3.98}, "lowest_mixture_of_other_formulas": [{"formula": "AgPaBr6", "space_group": "C2/m", "share_of_atoms": 0.667, "formation_energy_eV_per_atom": -1.302, "structure_is_from": "Alexandria"}, {"formula": "NaBr", "space_group": "Fm-3m", "share_of_atoms": 0.333, "formation_energy_eV_per_atom": -1.8, "structure_is_from": "the Materials Project"}], "energy_above_that_mixture_meV_per_atom": 56}, "notes_on_the_results": {"notes": ["DFT reaches this structure both by itself and after a learned potential has taken the relaxation's first steps. No distortion of lower symmetry was looked for, except any that an order of spins or orbitals brings, so the crystal may be unstable against one.", "Through its 6 Br, Na shares edges with 2 Na, and corners with 4 Ag and 4 Pa. Through its 6 Br, Ag shares edges with 2 Pa, and corners with 8 Na. Through its 6 Br, Pa shares edges with 2 Ag, and corners with 8 Na.", "The formation energy is relative to bcc Na, fcc Ag, tetragonal Pa and solid Br₂.", "No moments survive from a start with parallel spins.", "The band gap is direct, at the zone-boundary point k = (0.5, 0.5, 0). The conduction bands are as low at the zone-boundary point k = (0.5, 0, −0.5), to within 0.01 eV. Here k is in the reciprocal axes of the conventional cell."]}, "run_times": {"relaxation_and_ground_state": ["The learned potential PET-MAD, first guess at the structure, which DFT may not use (12 atoms): 15 s on 4 vCPUs (Intel Xeon).", "r²SCAN+rVV10 single point, 3 runs (12 atoms): from 18 s (36 k-points) to 31 s (24 k-points, spin-polarised) on 4 vCPUs (Intel Xeon), summing to 78 s.", "r²SCAN+rVV10 single point, 3 runs (12 atoms): from 11 s to 14 s (both of those: 128 k-points) on 16 vCPUs (Intel Xeon), summing to 37 s.", "r²SCAN+rVV10 relaxation, 3 runs (12 atoms): from 7 s (24 k-points, 2 steps) to 18 s (60 k-points, 8 steps) on 16 vCPUs (Intel Xeon), summing to 35 s.", "r²SCAN+rVV10 single point with band energies, 2 runs (12 atoms, 60 k-points): 16 s (bands at 37 k-points) and 18 s (bands at 115 k-points) on 16 vCPUs (Intel Xeon).", "r²SCAN+rVV10+SOC single point with band energies, 2 runs (12 atoms, 36 k-points): 14 s (bands at 12 k-points) and 19 s (with a search for the band edges over many further k-points) on 16 vCPUs (Intel Xeon).", "Together these used 43 vCPU-minutes."]}}